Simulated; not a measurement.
{"formula": "HoBi2O4Br", "space_group": "P4/mmm", "property": "Seebeck coefficient against doping and temperature", "of": {"carriers": "holes"}, "method": {"name": "Boltzmann equation at a constant relaxation time, on HSE06's bands without spin–orbit coupling, as our own script fitted them to its levels and r²SCAN's", "program": "Our DFT code and BoltzTraP2 26.3.1", "known_error": "In our only tests with gaps over 1 eV in r²SCAN, on three oxides and TiCoSb, whose gaps reach 2.2 eV, it fell short of all 14 measured coefficients, typically by a third. Those tests were with spin–orbit coupling. Our checks add no k-points between the lines that a note describes, so a value can occasionally be off by several times what they show, above all where many bands cross near an edge, as in a supercell."}, "notes": ["Each mass is that of one parabolic band with as many holes and the same conductivity or Seebeck coefficient.", "The values without an axis are for grains of all orientations side by side.", "While one sign of carrier conducts, the coefficient depends on how the relaxation time changes with energy, and not on its length. The second set of values has scattering in proportion to the density of states, which in doped crystals missed measurements by more, nearly always falling short, and sometimes had the wrong sign.", "Doping only moves the Fermi level in the static crystal's bands, which is crude at 10²¹ per cm³. Phonon drag and polarons are left out, and whether the crystal can be so doped or so heated isn't calculated.", "The remaining notes are on the crystal's structure and ground state.", "Ho is calculated as trivalent, with its 4f electrons held in the core, so their moment and levels are left out. Its PAW file is pslibrary's, regenerated with an added f projector that was set by agreement with VASP.", "The gap in r²SCAN is typically 20 to 30% too narrow, by our tests.", "With spin–orbit coupling a gap in r²SCAN is usually too narrow, so it needn't be nearer the real one than the gap without.", "The ground state's values with spin–orbit coupling are our DFT code's without it, plus the changes that VASP finds in r²SCAN, since our DFT code can't add it with our PAW files that hold 4f electrons in the core."], "caution": "Some of these results are doubtful; see the notes after them.", "values": {"net_doping_per_cm3": [1e+18, 1e+19, 1e+20, 1e+21], "seebeck_coefficient_microvolt_per_K": {"300 K": [556, 359, 175, 66], "600 K": [662, 464, 272, 118], "900 K": [724, 526, 330, 154]}, "seebeck_coefficient_with_scattering_by_density_of_states_microvolt_per_K": {"300 K": [504, 308, 126, 17], "600 K": [592, 394, 202, 53], "900 K": [650, 452, 258, 94]}, "seebeck_coefficient_by_axis_microvolt_per_K": {"a": {"300 K": [552, 355, 171, 65], "600 K": [658, 460, 268, 119], "900 K": [724, 526, 331, 158]}, "c": {"300 K": [563, 366, 181, 68], "600 K": [668, 470, 277, 116], "900 K": [724, 526, 330, 147]}}, "conductivity_over_relaxation_time_1e18_per_ohm_m_s": {"300 K": [0.032, 0.32, 3.1, 27], "600 K": [0.029, 0.29, 2.8, 25], "900 K": [0.026, 0.26, 2.6, 23]}, "conductivity_over_relaxation_time_by_axis_1e18_per_ohm_m_s": {"a": {"300 K": [0.03, 0.3, 2.9, 24], "600 K": [0.027, 0.27, 2.6, 22], "900 K": [0.024, 0.24, 2.3, 21]}, "c": {"300 K": [0.035, 0.35, 3.5, 33], "600 K": [0.034, 0.33, 3.3, 31], "900 K": [0.03, 0.3, 3.0, 27]}}, "fermi_level_below_the_valence_band_top_eV": {"300 K": [-0.1, -0.04, 0.03, 0.19], "600 K": [-0.26, -0.14, -0.02, 0.17], "900 K": [-0.45, -0.28, -0.09, 0.13]}, "conductivity_mass_in_electron_masses": {"300 K": [0.89, 0.89, 0.91, 1.1], "600 K": [0.97, 0.97, 0.99, 1.1], "900 K": [1.1, 1.1, 1.1, 1.2]}, "seebeck_mass_in_electron_masses": {"300 K": [1.6, 1.6, 1.7, 2.2], "600 K": [1.8, 1.8, 1.9, 2.2], "900 K": [2.0, 2.0, 2.0, 2.1]}, "highest_power_factor_over_relaxation_time_1e10_W_per_m_K2_s": {"300 K": 12, "600 K": 35, "900 K": 54}, "doping_at_that_power_factor_per_cm3": {"300 K": 1e+21, "600 K": 1e+21, "900 K": 1e+21}, "seebeck_coefficient_at_that_power_factor_microvolt_per_K": {"300 K": 66, "600 K": 120, "900 K": 154}, "with_a_coefficient_of_at_least_100_microvolt_per_K": {"highest_power_factor_over_relaxation_time_1e10_W_per_m_K2_s": {"300 K": 10}, "doping_at_that_power_factor_per_cm3": {"300 K": 3e+20}, "seebeck_coefficient_at_that_power_factor_microvolt_per_K": {"300 K": 101}}, "gap_of_these_bands_eV": 2.32}, "structure": {"cell": {"a": 3.867, "c": 9.248}, "sites": [["Ho", "1a", 0, 0, 0], ["Bi", "2h", 0.5, 0.5, 0.2671], ["O", "4i", 0, 0.5, 0.1473], ["Br", "1b", 0, 0, 0.5]], "relaxed_in": "r²SCAN", "starting_structure": "a measured one from the Crystallography Open Database"}, "ground_state": {"method": "r²SCAN", "program": "our DFT code", "energy_above_hull_meV_per_atom": 0, "magnetic_order_without_4f_moments": "none"}, "notes_on_the_results": {"notes": ["The bands are r²SCAN's, corrected by a fit to HSE06's own levels at 58 k-points. Near the edges the fit misses a point that is left out of it by about 2 meV, on average.", "The bands have a gap of 2.32 eV, against a gap of 1.84 eV in r²SCAN. The 4f electrons of Ho are held in the core. That leaves out their moments, which would scatter the carriers, and their levels, which may lie in the gap and trap them.", "Within 0.3 eV of their top, the valence bands have maxima at R (2 valleys). Valleys with a barrier of under 15 meV between them count as one. Where two bands cross, the interpolation can make the crossing look like a valley.", "These bands leave out spin–orbit coupling, which our DFT code can't give with the PAW files that we made to hold 4f in the core. It would change the coefficient wherever it splits or moves a band's edge. In VASP's r²SCAN, the bands have a gap of 1.64 eV with it, and a gap of 1.82 eV without.", "The sums count the calculated bands' states within 1.2 eV of the band edges, with BoltzTraP2's limit on the Fermi function's argument (fd._FD_XMAX) set to 60. For the second set, our script finds the mean squared velocity at each energy in bins of 0.005 meV, on up to eight randomly shifted k-meshes.", "BoltzTraP2 interpolated the bands from 714 k-points that symmetry leaves distinct, and misses further points near the edges by about 1 meV. The crystal's lattice planes lie up to 9.2 Å apart, so each k-point near a band edge was put on a line of 16 across the zone, at right angles to those planes. As a check, the sums were repeated with lines of half as many, and with a Fourier series that is smoother from one line to the next, each time with other random shifts. That changes the given tables of Seebeck coefficients and conductivities by 2% or less, with a coefficient's size taken as at least 86 μV/K and at most 500.", "The highest power factor is sought among the dopings of 10¹⁷ to 10²¹ per cm³ that give the coefficient the carriers' own sign, and leave the Fermi level within 0.5 eV of the gap. At 300 and 900 K it is still rising at one of those limits. At 300 K its coefficient is under 100 μV/K in size, so the carriers' own conduction of heat would leave a poor thermoelectric.", "The remaining notes are on the crystal's structure and ground state.", "The ground state's band edges weren't searched for again with spin–orbit coupling, so its gap with that may be too wide."]}, "run_times": {"this_property": ["Our DFT code, r²SCAN single point with band energies, 6 runs (8 atoms, 72 k-points): from 6 s (bands at 4 k-points) to 17 s (bands at 128 k-points) on 4 vCPUs (AMD EPYC), summing to 57 s.", "Gaussian-process model of a hybrid's correction to the bands, 3 runs: 1 s each on 4 vCPUs (AMD EPYC), summing to 3 s.", "Our DFT code, HSE06 single point with band energies, 2 runs (8 atoms, 36 k-points, light settings): 94 s (bands at 20 k-points) and 1.8 min (bands at 28 k-points) on 16 vCPUs (AMD EPYC).", "Our DFT code, r²SCAN single point with band energies, 3 runs (8 atoms, 72 k-points, bands at 182 k-points): 37 to 40 s each on 16 vCPUs (Intel Xeon), summing to 1.9 min.", "BoltzTraP2, band interpolation and Boltzmann transport, 3 runs (8 atoms, 4 bands): from 11 s to 12 s (both of those: 714 irreducible k-points) on 4 vCPUs (AMD EPYC), summing to 35 s.", "BoltzTraP2, band interpolation and search for valleys (8 atoms, 4 bands, 174 irreducible k-points): 2 s on 4 vCPUs (AMD EPYC).", "Together these used 92 vCPU-minutes."]}}